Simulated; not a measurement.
{"formula": "KInSiSe2S", "space_group": "C2/m", "property": "spin–orbit splittings at the band edges", "method": {"name": "r²SCAN with spin–orbit coupling", "program": "dft", "known_error": "In our tests on 11 semiconductors with no atom heavier than tellurium, r²SCAN's split-off energies were typically 5% under the measured ones (in Carrier and Wei, arXiv:cond-mat/0403409), while its gaps are usually too narrow, and its spin splittings have had only one test against measurement (Sakano et al., arXiv:1205.3005)."}, "notes": ["The bands, and so the gap, were made self-consistent with spin–orbit coupling, with no atom moved.", "The crystal has an inversion, which with time reversal keeps every level twofold, so no band's spins are split.", "Coordinates of k are in the reciprocal axes of the conventional cell.", "The remaining notes are on the crystal's structure and ground state.", "The gap in r²SCAN+rVV10 is typically 20 to 30% too narrow, by our tests."], "values": {"r²SCAN_gap_without_the_coupling_eV": 1.68, "r²SCAN_gap_with_the_coupling_eV": 1.68, "valence_top_at": "zone-boundary point k = (0.5, 0.5, 0)", "conduction_bottom_at": "zone-boundary point k = (0, 0, 0.5)", "valence_spin_splitting_meV": 0, "valence_spin_splitting_coefficient_α_eV_Å": 0, "conduction_spin_splitting_meV": 0, "conduction_spin_splitting_coefficient_α_eV_Å": 0}, "structure": {"cell": {"a": 12.748, "b": 6.695, "c": 9.455, "beta": 123.76}, "sites": [["K", "4i", 0.2202, 0, 0.835], ["In", "4i", 0.3857, 0, 0.599], ["Si", "4i", 0.1066, 0, 0.1775], ["Se", "4i", 0.0958, 0, 0.4048], ["Se", "4i", 0.306, 0, 0.2446], ["S", "4g", 0, 0.2416, 0]], "relaxed_in": "r²SCAN+rVV10", "starting_structure": "a calculated one from the Open Quantum Materials Database"}, "ground_state": {"method": "r²SCAN+rVV10", "program": "dft", "energy_above_hull_meV_per_atom": 87, "magnetic_order": "none"}, "notes_on_the_results": {"notes": ["Without the coupling, neither edge is a threefold level that lies clear of the other bands, so no split-off energy is given."]}, "run_times": {"this_property": ["r²SCAN single point, 2 runs (12 atoms): 11 s (36 k-points) and 26 s (120 k-points) on 4 vCPUs (Intel Xeon).", "r²SCAN single point with band energies (12 atoms, 36 k-points, bands at 77 k-points): 19 s on 16 vCPUs (Intel Xeon).", "r²SCAN single point with band energies (12 atoms, 36 k-points, bands at 23 k-points): 7 s on 4 vCPUs (AMD EPYC).", "r²SCAN+SOC single point with band energies (12 atoms, 36 k-points, with a search for the band edges over many further k-points): 14 s on 16 vCPUs (Intel Xeon).", "Together these used 12 vCPU-minutes."]}}